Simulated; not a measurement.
{"formula": "Rb2Ra3Br8", "space_group": "C2/m", "property": "electric field gradients and quadrupole couplings", "method": {"name": "r²SCAN+rVV10", "program": "dft", "known_error": "In our tests on 74 crystals, 83 quadrupole couplings of various elements lay typically 10% from the measured ones, and within 25% four times in five, though small ones can be far off."}, "notes": ["The gradients are for atoms at rest. Vzz is the tensor's principal value of largest size. A coupling is the size of eQVzz/h, for the isotope's tabulated quadrupole moment Q (Stone, IAEA, INDC(NDS)-0833, 2021). A site's number counts its element's sites in the structure's order.", "We haven't compared a gradient at Ra1 and Ra2 with measurement, so the known error doesn't cover it.", "The values leave out spin–orbit coupling.", "The remaining notes are on the crystal's structure and ground state.", "Nearly all the compounds of Ra from which the hull is built are copies of like elements' compounds, so a missing competing phase is likelier than usual.", "The gap of a halide in r²SCAN+rVV10 is typically 25 to 35% too narrow, by our tests."], "values": {"sites": {"Rb": {"Vzz_1e21_V_per_m2": 1.33, "asymmetry": 0.49, "isotope": "87Rb", "quadrupole_coupling_size_MHz": 4.31, "highest_NQR_line_MHz": 2.24}, "Ra1": {"Vzz_1e21_V_per_m2": -11.1, "asymmetry": 0.74}, "Ra2": {"Vzz_1e21_V_per_m2": 8.05, "asymmetry": 0.32}, "Br1": {"Vzz_1e21_V_per_m2": -3.22, "asymmetry": 0.23, "Vzz_axis": "at 90° to its shortest bond (to Ra)", "isotope": "79Br", "quadrupole_coupling_size_MHz": 24.0, "highest_NQR_line_MHz": 12.1}, "Br2": {"Vzz_1e21_V_per_m2": -3.83, "asymmetry": 0.2, "Vzz_axis": "at 81° to its shortest bond (to Ra)", "isotope": "79Br", "quadrupole_coupling_size_MHz": 28.6, "highest_NQR_line_MHz": 14.4}, "Br3": {"Vzz_1e21_V_per_m2": -1.95, "asymmetry": 0.2, "Vzz_axis": "at 71° to its shortest bond (to Ra)", "isotope": "79Br", "quadrupole_coupling_size_MHz": 14.6, "highest_NQR_line_MHz": 7.33}}}, "structure": {"cell": {"a": 16.656, "b": 9.939, "c": 8.294, "beta": 111.96}, "sites": [["Rb", "4i", 0.2758, 0, 0.8548], ["Ra", "2a", 0, 0, 0], ["Ra", "4h", 0, 0.2614, 0.5], ["Br", "4i", 0.1101, 0, 0.4283], ["Br", "4i", 0.3877, 0, 0.5834], ["Br", "8j", 0.1225, 0.221, 0.9101]], "relaxed_in": "r²SCAN+rVV10", "starting_structure": "a guess, made by putting other elements into a known structure and scaling its cell"}, "ground_state": {"method": "r²SCAN+rVV10", "program": "dft", "energy_above_hull_meV_per_atom": 140, "magnetic_order": "none"}, "notes_on_the_results": {"notes": ["By Löwdin's projections, Br1's p orbital along the axis of Vzz holds 1.85 electrons, and the two across it 1.83 each on average; Br2's p orbital along the axis of Vzz holds 1.88 electrons, and the two across it 1.84 each on average; Br3's p orbital along the axis of Vzz holds 1.88 electrons, and the two across it 1.85 each on average. These counts move charge from anions to cations, so they compare only between sites with like neighbours, and to about 0.03 electron. In our tests an imbalance of under 0.2 electron followed the gradient poorly."]}, "run_times": {"this_property": ["r²SCAN+rVV10 single point with electric field gradients (13 atoms, 72 k-points): 22 s on 16 vCPUs (Intel Xeon).", "r²SCAN+rVV10 single point (13 atoms, 72 k-points): 31 s on 16 vCPUs (Intel Xeon).", "Together these used 14 vCPU-minutes."]}}